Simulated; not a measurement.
{"series": "The hop of an interstitial As in crystals with a gap, at the charge +1", "what_changes": "the host", "about": "These values are gathered from the members' own records, and the series may have further members that aren't given here. A pair of members is compared in the methods that have both. The methods disagree on it if two put it in opposite orders, each by more than any stated margin, and it's otherwise too close to tell if one is within that margin. Signs are counted likewise. A percentage is null where the mean size is within the margin. Agreement between methods doesn't show that they're right.", "quantities": [{"quantity": "the migration volume, in Å³", "methods_and_checks": ["Plane-wave PAW DFT, from supercells' stresses, with each method on its own lattice. This kind missed its check against measurements. The main methods missed five measured migration volumes, all small, by 93% of their mean size on average. Only one was in a host with a gap, germanium, where r²SCAN has the right sign but over twice the size. No saddle's anisotropy was checked. A migration volume can depend on the supercell's size, mostly in oxides and Ge. In r²SCAN a larger supercell changed 13 of 77 migration volumes by over 10% and 0.5 Å³, with a median of 19% among those. Ten of them were among the 32 in oxides, and two among the five in Ge."], "members": [{"member": "3C-SiC", "note": "The atom that moves most is C. By the search, a change of spin on the way could lower the barrier. In its lowest form the added As has taken a site of C, and the lattice nearby has made room for the C that it ousted.", "r²SCAN": -6.2, "HSE06": -6.2, "PBEsol": -5.9}, {"member": "4H-SiC", "note": "The atom that moves most is Si. By the search, a change of spin on the way could lower the barrier. In its lowest form the added As has taken a site of C, and the lattice nearby has made room for the C that it ousted.", "r²SCAN": -6.1, "HSE06": -6.1, "PBEsol": -5.9}, {"member": "diamond", "note": "The atom that moves most is C. By the search, a change of spin on the way could lower the barrier. In its lowest form the added As has taken a site of C, and the lattice nearby has made room for the C that it ousted.", "r²SCAN": 0.8, "HSE06": 0.6, "PBEsol": 0.6}, {"member": "germanium", "note": "The atom that moves most is Ge."}, {"member": "orthorhombic Si2N2O", "note": "By the search, a change of spin on the way could lower the barrier."}, {"member": "zinc-blende CdTe", "HSE06": -1.0, "DD-r²SCAN": 0.7}, {"member": "zinc-blende GaP", "note": "In its lowest form the added As has taken a site of P, and the lattice nearby has made room for the P that it ousted.", "r²SCAN": -1.5, "HSE06": -1.6, "PBEsol": -2.0}, {"member": "zinc-blende ZnSe", "HSE06": -1.3}]}]}